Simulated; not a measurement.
{"formula": "Mg8Ir2Au", "space_group": "C2/m", "property": "surface energy and work function", "of": {"face": "(2 0 1)", "termination": "Mg, with Mg at 0.43 Å and Mg at 0.65 Å beneath it as cut"}, "method": {"name": "r²SCAN on a slab", "program": "dft", "known_error": "In our r²SCAN tests, work functions were 0.2 eV too low on average and up to 0.7 (37 faces of 16 crystals), and five elements' mean surface energies within 21% of measurement; compounds' are untested."}, "notes": ["The surface stress is rough: in our test on one face of a metal, it went from 0.8 to 1.9 N/m with the mesh and the thickness.", "The slab is bare and stoichiometric. A learned potential (PET-OMat) chose its cut and starting positions, from which r²SCAN relaxed it. A reconstruction may have been missed, and no other thickness was tried.", "The values leave out spin–orbit coupling."], "values": {"surface_energy_J_per_m2": 0.87, "work_function_eV": 3.4, "tensile_surface_stress_averaged_over_directions_N_per_m": 1.3, "outer_atoms_move_out_from_slab_middle_A": {"Mg": -0.11}}, "structure": {"cell": {"a": 14.649, "b": 4.468, "c": 6.611, "beta": 113.23}, "sites": [["Mg", "4i", 0.1253, 0, 0.4397], ["Mg", "4i", 0.17, 0, 0.913], ["Mg", "4i", 0.3271, 0, 0.769], ["Mg", "4i", 0.4755, 0, 0.2651], ["Ir", "4i", 0.3065, 0, 0.3372], ["Au", "2a", 0, 0, 0]], "relaxed_in": "r²SCAN", "starting_structure": "a calculated one from the Alexandria database", "slab": {"atoms": 33, "thickness_A": 11.5, "surface_cell": {"a": 4.47, "b": 11.85, "gamma": 79.1}}}, "ground_state": {"method": "r²SCAN", "program": "dft", "energy_above_hull_meV_per_atom": 34, "magnetic_order": "none"}, "notes_on_the_results": {"notes": ["The cut breaks 28.8 Mg–Mg (2.90 to 3.14 Å), 11.5 Mg–Au (2.76 to 3.27 Å) and 7.7 Mg–Ir (2.73 to 3.24 Å) bonds per nm², for the two new faces together."]}, "run_times": {"this_property": ["The learned potential PET-OMat, first guess at the structure, which DFT may not use (11 atoms): 7 s on 4 vCPUs (Intel Xeon).", "The learned potential PET-OMat, screening and relaxations of candidate slabs, 3 runs (at most 112 atoms): from 46 s (1 face) to 9.3 min (17 faces) on 16 vCPUs (AMD EPYC), summing to 11 min.", "r²SCAN relaxation in a fixed cell, 3 runs (cell with vacuum): from 71 s (55 atoms, 20 k-points, 4 steps) to 2.4 min (33 atoms, 36 k-points, 6 steps) on 16 vCPUs (Intel Xeon), summing to 4.8 min.", "r²SCAN single point, 6 runs: from 57 s (11 atoms, 1,105 k-points) to 2.8 min (55 atoms, 40 k-points, cell with vacuum) on 16 vCPUs (Intel Xeon), summing to 8.6 min.", "Together these used 6.5 vCPU-hours.", "These runs were for 3 cuts of its faces together."]}}